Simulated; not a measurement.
{"fragment": "HCOO", "formula": "CHO2", "covered_by": "(MeCp)*, 3 in the cell, or 1.9 a nm²", "abbreviations": {"MeCp": "methylcyclopentadienyl, C6H7"}, "face": "Ru(0001)", "about": "Part of a network of reactions for the thermal atomic layer deposition of Ru on itself. The slab was cut from the crystal at rev-vdW-DF2's lattice (a = 2.711, c = 4.276 Å), and is 6.4 Å thick, with its lowest 50% of atoms held. In rev-vdW-DF2's tests of this slab with Cl, CO and an adatom, a finer k-mesh than the energies' moved an energy of adsorption by up to 0.01 eV (0.5%), a wider cell (where the site was the same) by 0.01 eV (0.6%), and more held layers by 0.07 eV (3.3%), where the percentages are of those energies' mean size.", "method": "Plane-wave PAW DFT in our DFT code. rev-vdW-DF2 made the structures and vibrations, from starts that learned potentials proposed, and r²SCAN+rVV10, optB88-vdW and RPBE are single points on those structures. optB88-vdW is close kin to rev-vdW-DF2, so their agreement shows little. RPBE has no dispersion, so it binds large fragments too weakly, to the slab and to each other. A star marks what is adsorbed. Energies are electronic, with no zero-point energy unless they say so. PET-MAD ran with D3 dispersion. The slab is Ru100, with its lowest 50 atoms held, in a cell of 1.59 nm² by 22.5 Å, with a dipole correction. Its k-mesh is 2×2 shifted for structures and 3×3 shifted for energies, which are extrapolated from a Gaussian smearing of 0.2 eV. Each energy had a search for lower electronic states. rev-vdW-DF2's also tested for a magnet, and the other methods have spin only where it found one. In a bond or a structure the slab's atoms are marked (s) and the layer's (l), and z is from the slab's highest atom under the layer alone. Atoms count as bonded within 1.22 times the sum of their covalent radii plus 0.1 Å, and hollows of different stacking aren't told apart. Wavenumbers are with the slab held still, so by the reduced mass the stretch of a bond to one of its atoms is too low, by up to about half where that atom is much the lighter. The layer is held still too, so the stretch of a heavy atom's bond to one of its light atoms can be several times too low. The layer's copies are spectators, and whatever the equation names is added to them. Every structure has that same count, which stay whole on the slab but are arranged anew, and its energy is taken against the layer alone, as its own search arranged it, which needn't be the lowest way. What is added can squeeze the spectators into the rest of a small cell, which can cost more than on a wide face at this coverage. Only a metal atom that is added, bare or in a complex, may bond to spectators, and not if one of its ligands is their like. Any other bond to one counts as another species, and so as another step. Whether such a layer would form, or last at a process's temperature, isn't tested here.", "the_layer_alone_in_rev-vdW-DF2": {"copies_by_their_bonds": {"C to 1 Ru (×5)": 2, "C to 1 Ru (×4); C to 2 Ru": 1}}, "known_errors": ["Against 9 binding energies of H, O and small molecules on Ru, Rh and Ir, derived from measurements, the mean absolute error was 0.33 eV (29% of the mean size) in rev-vdW-DF2, 0.49 (43%) in r²SCAN+rVV10, 0.33 (29%) in optB88-vdW and 0.29 (25%) in RPBE. In rev-vdW-DF2, all of them were too strong. RPBE's error is mostly that of NH₃ and two alkanes, which it binds too weakly or not at all. In rev-vdW-DF2, 7 differences between them of over 0.2 eV (0.61 on average) were 25% off, and 100% had the right sign. So rev-vdW-DF2 missed our pass mark (0.2 eV and 25%, with differences under 50% off and 85% right in sign). Trends between faces are barely tested. No measured case had a halogen, a precursor or a large ligand, or was on Mo or a compound.", "That check is of clean faces. Among spectators only two values were checked, water's binding among O on Ru and CO's barrier to burning among O on Rh (with 0.44 of a layer, against the measured 0.5), and the mean absolute error was 0.18 eV (20% of the mean size) in rev-vdW-DF2, 0.33 (37%) in r²SCAN+rVV10, 0.18 (21%) in optB88-vdW and 0.27 (30%) in RPBE. These are too few for a pass.", "A lower arrangement may exist. A fragment that is no step's reactant has seldom had such a start.", "Of 161 random states and tops on covered faces, a search twice as long from another seed found one lower by over 0.1 eV for 29 (18%), by 1.12 eV at most, and only a higher one for 25. It found one for 1 of the 2 that had none.", "In 14 random cases with no spin in the narrower cells, VASP's r²SCAN+rVV10 gave the saddles' heights over their two ends within 0.008 eV of this program's on average (1.0% of their mean size), and 0.04 eV at worst."], "search": "The learned potential PET-MAD relaxed 73 starts, and then 32 changes to the lowest. Some were set aside, as it bonded to a spectator (1 start). Another learned potential relaxed the lowest again. DFT relaxed 4 of the proposed structures.", "reaction": "2 H2O(g) + CH4(g) → HCOO* + 3.5 H2(g)", "its_energy_eV": {"covered": {"rev-vdW-DF2": 0.43, "r²SCAN+rVV10": 0.47, "optB88-vdW": 0.27, "RPBE": 1.51, "range": "1.24 eV, 185% of their mean size (0.20 eV without RPBE)", "signs": "agree"}, "clean": {"rev-vdW-DF2": 0.67, "r²SCAN+rVV10": 0.73, "optB88-vdW": 0.54, "RPBE": 1.57}}, "rise_from_the_clean_face_eV": {"rev-vdW-DF2": -0.24, "r²SCAN+rVV10": -0.26, "optB88-vdW": -0.27, "RPBE": -0.06, "range": "0.21 eV, 101% of their mean size (0.03 eV without RPBE)", "signs": "agree"}, "in_rev-vdW-DF2": {"bonded": "O to 1 Ru (×2)", "bonded_on_the_clean_face": "O to 1 Ru (×2)", "bonds_to_the_slab_Å": {"O1–Ru(s)": [2.14], "O4–Ru(s)": [2.15]}, "own_bonds_Å": {"O1–C2": 1.26, "C2–H3": 1.11, "C2–O4": 1.27}, "bader_charge_e": -0.65, "bader_charges_e": {"O1": -1.13, "C2": 1.57, "H3": 0.05, "O4": -1.14}, "work_function_eV": {"the_layer_alone": 3.84, "with_it": 3.77}, "wavenumbers_cm-1": "104 132 149 290 314 327 744 948 1296 1327 1506 2916", "to_the_nearest_spectators_Å": ["O4–H(l) 2.29", "O1–H(l) 2.68", "O4–H(l) 2.73"], "structure_Å": "O1 0.00 0.00 2.05; C2 -0.55 -0.99 2.61; H3 -0.54 -1.00 3.72; O4 -1.10 -1.99 2.05; Ru(s) 0.13 0.16 -0.08; Ru(s) -1.21 -2.17 -0.09; H(l) -2.06 -4.01 2.50; H(l) 0.48 2.63 2.28; H(l) -3.67 -2.74 2.54"}, "notes": ["Some of the clean face's values are from a cell of another width."], "run_times": ["a search for a fragment's layers with the learned potential PET-MAD (217 atoms): 6,153 s on 16 vCPUs (AMD EPYC).", "anneals by molecular dynamics, and relaxations with a learned potential, and not DFT (139 atoms): 61 s on one shared H100.", "relaxations with a learned potential, and not DFT, 2 runs (139 to 143 atoms): 2 s each on one shared H100.", "rev-vdW-DF2 relaxation of a slab in our DFT code, 8 runs (139 to 143 atoms): 279 to 749 s each on 16 vCPUs (AMD EPYC, Intel Xeon).", "rev-vdW-DF2 single point on a slab in our DFT code, with a search for lower electronic states, 4 runs (139 to 143 atoms): 71 to 1,580 s each on 16 vCPUs (AMD EPYC, Intel Xeon).", "a search for a fragment's poses with the learned potential PET-MAD (104 atoms): 648 s on 16 vCPUs (AMD EPYC).", "a search for a fragment's poses among spectators with the learned potential PET-MAD (143 atoms): 656 s on 16 vCPUs (AMD EPYC).", "r²SCAN+rVV10 single point on a slab in our DFT code, with a search for lower electronic states, 2 runs (139 to 143 atoms): 377 to 407 s each on 16 vCPUs (AMD EPYC).", "optB88-vdW single point on a slab in our DFT code, with a search for lower electronic states, 2 runs (139 to 143 atoms): 137 to 138 s each on 16 vCPUs (AMD EPYC, Intel Xeon).", "RPBE single point on a slab in our DFT code, with a search for lower electronic states, 2 runs (139 to 143 atoms): 64 to 280 s each on 16 vCPUs (AMD EPYC, Intel Xeon).", "rev-vdW-DF2 force constants of an adsorbate by finite differences in our DFT code (143 atoms): 770 s on 16 vCPUs (AMD EPYC)."]}